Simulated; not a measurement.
{"formula": "CaCo", "space_group": "R-3m", "property": "altermagnetism and spin splitting", "method": {"name": "r²SCAN+rVV10", "program": "dft", "known_error": "Its classing of a given order agreed with a second analysis for all 137 antiferromagnets in our tests, so it is as sure as the calculated order and structure."}, "notes": ["The remaining notes are on the crystal's structure and ground state.", "r²SCAN puts the magnetic metals Cr, Fe and Co too low in energy beside many of their compounds, so one that has been made can seem unstable, most of all where that element is among its competing phases.", "r²SCAN+rVV10 can give a metal moments that are too large, or that the real one lacks, and can choose the wrong order."], "caution": "The crystal's structure or ground state is in some doubt; see the notes after the results.", "values": {"is_altermagnet": false, "largest_spin_moment_within_a_sphere_μB": 1.63}, "structure": {"cell": {"a": 3.866, "c": 22.974}, "sites": [["Ca", "6c", 0, 0, 0.0879], ["Co", "6c", 0, 0, 0.333]], "relaxed_in": "r²SCAN+rVV10", "starting_structure": "a calculated one from the Alexandria database"}, "ground_state": {"method": "r²SCAN+rVV10", "program": "dft", "energy_above_hull_meV_per_atom": 114, "magnetic_order": "antiferromagnetic"}, "notes_on_the_results": {"notes": ["In the calculated order, spins are parallel out to 6.70 Å, and opposed in all of the Co–Co pairs at 7.67 Å and in none at 7.73 Å. The real crystal's pattern can be another.", "It isn't an altermagnet, since a translation takes one spin's atoms to the other's, which makes the two spins' bands the same at every k-point. None of the orders that were searched is one.", "The remaining notes are on the crystal's structure and ground state.", "Against the structure on which the magnetic orders were first compared, the lowest one's relaxation strains the crystal by up to 2.9%."]}}